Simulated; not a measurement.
{"formula": "MoFeGaC", "space_group": "P-3m1", "property": "Bader charges", "method": {"name": "r²SCAN, with Bader's analysis of the density", "program": "our DFT code", "known_error": "In our tests on over 100 crystals, our DFT code's and VASP's mean charges of an element differed by 0.01 e in the median, and by about 0.3 e at most, in perchlorates, where our DFT code's match a calculation with all the electrons."}, "notes": ["Sites are numbered by element in the order of the structure's list, and are given only where an element's atoms differ by 0.05 e or more.", "A Bader charge is not an oxidation state: in a salt it's usually smaller, and in an alloy it also counts how the atoms share the space.", "Our own script averages the atoms' charges, and gives any maximum of the density on a bond between two like atoms of a non-metal or metalloid to those atoms.", "Electrons between the atoms, as in an electride, count as an atom's unless the density has a maximum there.", "The remaining notes are on the crystal's structure and ground state.", "r²SCAN puts the magnetic metals Cr, Fe and Co too low in energy beside many of their compounds, so one that has been made can seem unstable, most of all where that element is among its competing phases.", "A non-collinear magnetic order, of which none was calculated, may be lower.", "r²SCAN can give a metal moments that are too large, or that the real one lacks, and can choose the wrong order."], "caution": "The crystal's structure or ground state is in some doubt; see the notes after the results.", "structure": {"cell": {"a": 2.962, "c": 12.594}, "sites": [["Mo", "2d", "1/3", "2/3", 0.0978], ["Fe", "2d", "1/3", "2/3", 0.4232], ["Ga", "2d", "1/3", "2/3", 0.7324], ["C", "1a", 0, 0, 0], ["C", "1b", 0, 0, 0.5]], "relaxed_in": "r²SCAN", "starting_structure": "a calculated one from the Open Quantum Materials Database"}, "values": {"mean_charges_e": {"Mo": 0.79, "Fe": 0.62, "Ga": -0.12, "C": -1.3}, "charges_of_unlike_sites_e": {"C1": -1.42, "C2": -1.18}, "mean_basin_volumes_Å3": {"Mo": 13.6, "Fe": 9.9, "Ga": 15.4, "C": 8.9}}, "ground_state": {"method": "r²SCAN", "program": "our DFT code", "energy_above_hull_meV_per_atom": 165, "magnetic_order": "antiferromagnetic"}, "notes_on_the_results": {"notes": ["The remaining notes are on the crystal's structure and ground state.", "In its magnetic order, a distortion strains the crystal by up to 0.2% and shifts atoms by up to 0.02 Å, which is averaged out in the structure that is given."]}, "run_times": {"this_property": ["Our DFT code, r²SCAN single point with Bader charges (32 atoms, 288 k-points, spin-polarised): 2.2 min on 16 vCPUs (AMD EPYC)."]}}